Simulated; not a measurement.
{"formula": "Sb2CNH3F14", "space_group": "P2_1/m", "property": "band gap", "method": {"name": "HSE06, without phonons or spin–orbit coupling, but for the values that name the coupling", "program": "dft", "known_error": "In our tests on crystals of molecules or rare-gas atoms, HSE06's gap was 2 to 4.6 eV narrower than our G₀W₀'s and 3.8 narrower than one measured band gap, though 0.3 above one edge of absorption."}, "notes": ["The change that spin–orbit coupling makes to the gap is from HSE06 made self-consistent with it.", "Coordinates of k are in the reciprocal axes of the conventional cell."], "structure": {"cell": {"a": 7.408, "b": 7.47, "c": 9.414, "beta": 100.59}, "sites": [["Sb", "2e", -0.0039, 0.25, 0.3406], ["Sb", "2e", 0.2516, 0.25, 0.0194], ["C", "2e", 0.5422, 0.25, 0.614], ["N", "2e", 0.7099, 0.25, 0.7267], ["H", "2e", 0.6747, 0.25, 0.8273], ["H", "4f", 0.2136, 0.6376, 0.2852], ["F", "2e", 0.0393, 0.25, 0.1331], ["F", "2e", 0.0597, 0.25, 0.859], ["F", "2e", 0.4158, 0.25, 0.1952], ["F", "2e", 0.4367, 0.25, 0.9078], ["F", "2e", 0.5906, 0.25, 0.4858], ["F", "2e", 0.9787, 0.25, 0.5362], ["F", "4f", 0.1769, 0.5711, 0.7159], ["F", "4f", 0.1833, 0.074, 0.3689], ["F", "4f", 0.235, -0.0006, 0.0323], ["F", "4f", 0.4465, 0.105, 0.6294]], "relaxed_in": "r²SCAN+rVV10", "starting_structure": "a calculated one from the Materials Project"}, "values": {"band_gap_eV": 7.22, "gap_type": "indirect", "valence_top_at": "zone-boundary point k = (0.5, 0, −0.5)", "conduction_bottom_at": "Γ", "least_direct_gap_eV": 7.26, "least_direct_gap_at": "Γ", "band_gap_with_spin_orbit_eV": 7.23, "least_direct_gap_with_spin_orbit_eV": 7.26}, "ground_state": {"method": "r²SCAN+rVV10", "program": "dft", "energy_above_hull_meV_per_atom": 18, "band_gap_eV": 5.69, "band_gap_with_spin_orbit_eV": 5.69, "magnetic_order": "none"}, "run_times": {"this_property": ["HSE06 single point with band energies, 2 runs (42 atoms): 16 s (8 k-points, bands at 1 k-point) and 45 s (12 k-points, bands at 6 k-points) on 16 vCPUs (Intel Xeon).", "HSE06+SOC single point with band energies (42 atoms, 8 k-points, bands at 1 k-point): 1.9 min on 32 vCPUs (Intel Xeon).", "Together these used 77 vCPU-minutes."]}}